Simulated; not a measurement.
{"formula": "Rb5PaSe5", "space_group": "C2/m", "property": "spin–orbit splittings at the band edges", "method": {"name": "r²SCAN with spin–orbit coupling", "program": "dft", "known_error": "In our tests on 11 semiconductors with no atom heavier than tellurium, r²SCAN's split-off energies were typically 5% under the measured ones (in Carrier and Wei, arXiv:cond-mat/0403409), while its gaps are usually too narrow, and its spin splittings have had only one test against measurement (Sakano et al., arXiv:1205.3005)."}, "notes": ["The bands, and so the gap, were made self-consistent with spin–orbit coupling, with no atom moved.", "The crystal has an inversion, which with time reversal keeps every level twofold, so no band's spins are split.", "Coordinates of k are in the reciprocal axes of the conventional cell.", "The remaining notes are on the crystal's structure and ground state.", "Few compounds of Pa have been made, so a missing competing phase is likelier than usual.", "The gap in r²SCAN+rVV10 is typically 20 to 30% too narrow, by our tests.", "With spin–orbit coupling a gap in r²SCAN+rVV10 is usually too narrow, so it needn't be nearer the real one than the gap without."], "values": {"r²SCAN_gap_without_the_coupling_eV": 1.75, "r²SCAN_gap_with_the_coupling_eV": 1.5, "valence_top_at": "zone-boundary point k = (0.5, 0.5, −0.5)", "conduction_bottom_at": "zone-boundary point k = (0.5, 0.5, −0.5)", "valence_spin_splitting_meV": 0, "valence_spin_splitting_coefficient_α_eV_Å": 0, "conduction_spin_splitting_meV": 0, "conduction_spin_splitting_coefficient_α_eV_Å": 0}, "structure": {"cell": {"a": 15.597, "b": 6.248, "c": 9.142, "beta": 110.53}, "sites": [["Rb", "2a", 0, 0, 0], ["Rb", "4i", 0.2982, 0, 0.1933], ["Rb", "4i", 0.3289, 0, 0.6697], ["Pa", "2c", 0, 0, 0.5], ["Se", "2d", 0, 0.5, 0.5], ["Se", "4i", 0.1318, 0, 0.3674], ["Se", "4i", 0.1365, 0, 0.7929]], "relaxed_in": "r²SCAN+rVV10", "starting_structure": "a calculated one from the Open Quantum Materials Database"}, "ground_state": {"method": "r²SCAN+rVV10", "program": "dft", "energy_above_hull_meV_per_atom": 63, "magnetic_order": "none"}, "notes_on_the_results": {"notes": ["Without the coupling, neither edge is a threefold level that lies clear of the other bands, so no split-off energy is given."]}, "run_times": {"this_property": ["r²SCAN single point, 2 runs (11 atoms): 14 s (30 k-points) and 32 s (96 k-points) on 4 vCPUs (Intel Xeon).", "r²SCAN single point with band energies, 2 runs (11 atoms, 30 k-points): 7 s (bands at 53 k-points) and 23 s (bands at 75 k-points) on 16 vCPUs.", "r²SCAN+SOC single point with band energies (11 atoms, 30 k-points, with a search for the band edges over many further k-points): 19 s on 16 vCPUs (Intel Xeon).", "Together these used 16 vCPU-minutes."]}}